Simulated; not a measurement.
{"formula": "Sr4Fe3WO12", "space_group": "P4/mmm", "property": "relaxed structure and formation energy", "method": {"name": "r²SCAN+U (U = 2.5 eV on Fe and 3 eV on W)", "program": "dft", "known_error": "On oxides and halides with a U in our tests, it missed measured formation enthalpies by 0.03 eV per atom and volumes by 1% on average. Its competing phases and elements may have used any of our builds. Put on one zero, their energies agreed within 0.13 meV per atom in nine of ten, but about one magnetic run in fifty ended in another state."}, "notes": ["A learned potential took the relaxation's first steps, and DFT finished it. No distortion of lower symmetry was looked for, except any that an order of spins or orbitals brings, so the crystal may be unstable against one.", "The values with spin–orbit coupling rest on a further run, with no atom moved and the spins started along c. All the others leave it out.", "The hull is built from a list of measured and predicted phases of these elements, in the same method. Most of those were relaxed by a learned potential and then loosely by DFT, which in a few left the potential's cell as it was.", "The energies of the metals with a U, and of O₂, F₂ and Cl₂, each have a shift that is fitted to measured formation enthalpies.", "A label such as Fe1 counts that element's sites, in the structure's order.", "The formation energy is relative to fcc Sr (ferromagnetic in r²SCAN, unlike the real metal; the moments lower that metal by about 8 meV per Sr atom), Fe's fitted energy, W's fitted energy and O₂'s fitted energy.", "Our list of phases has no other structure of this formula, so none was compared.", "The formation energy isn't corrected for spin–orbit coupling.", "In our tests on oxides, the gap in r²SCAN with a U missed measured ones by 0.5 eV on average, and was about as often too wide as too narrow.", "r²SCAN+U can choose the wrong magnetic order, or give one to a crystal that really has none."], "caution": "Some of these results are doubtful; see the notes after them.", "values": {"formation_energy_eV_per_atom": -2.512, "energy_above_hull_meV_per_atom": 3, "band_gap_eV": 0.34, "density_g_per_cm3": 6.13, "volume_Å3_per_atom": 12.11, "magnetic_order": "ferrimagnetic", "kind_of_order_is_decided_in_this_method": true, "net_moment_μB_per_formula_unit": 4.0, "band_gap_with_spin_orbit_eV": 0.34, "dimensions_of_bonding": 3, "is_polar": false, "nearest_neighbours_Å": {"Fe–O": 1.89, "W–O": 1.9, "Sr–O": 2.7}, "neighbours": {"Sr": "12 O at 2.70 to 2.87 Å [SrO₁₂ cuboctahedron]", "Fe1 and Fe2": "6 O at 1.96 to 2.01 Å [FeO₆ octahedron]", "Fe3": "6 O (4 at 1.89 and 2 at 2.07 Å) [FeO₆ octahedron]", "W": "6 O at 1.90 Å [WO₆ octahedron]", "O1 and O3": "2 Fe at 1.89 to 2.01 Å (180° apart) and 4 Sr at 2.70 to 2.76 Å", "O2 and O4": "1 W at 1.90 Å, 1 Fe at 2.00 to 2.07 Å (W–O–Fe 180°) and 4 Sr at 2.77 to 2.87 Å"}, "shortest_distances_of_other_pairs_Å": {"Sr–Fe": 3.33, "Sr–W": 3.47, "Sr–Sr": 3.73, "Fe–Fe": 3.9, "Fe–W": 3.9}, "lowest_mixture_of_other_formulas": [{"formula": "Sr3Fe2WO9", "space_group": "C2/m", "share_of_atoms": 0.75, "formation_energy_eV_per_atom": -2.608, "structure_is_by_analogy": true}, {"formula": "SrFeO3", "space_group": "Pm-3m", "share_of_atoms": 0.25, "formation_energy_eV_per_atom": -2.236, "structure_is_from": "the Materials Project"}], "energy_above_that_mixture_meV_per_atom": 3}, "structure": {"cell": {"a": 5.522, "c": 7.943}, "sites": [["Sr", "4i", 0, 0.5, 0.2348], ["Fe", "1a", 0, 0, 0], ["Fe", "1b", 0, 0, 0.5], ["Fe", "1c", 0.5, 0.5, 0], ["W", "1d", 0.5, 0.5, 0.5], ["O", "2g", 0, 0, 0.2472], ["O", "2h", 0.5, 0.5, 0.2604], ["O", "4j", 0.2577, 0.2577, 0], ["O", "4k", 0.2563, 0.2563, 0.5]], "relaxed_in": "r²SCAN+U (U = 2.5 eV on Fe and 3 eV on W)", "before_relaxation": {"source": "a guess, made by putting other elements into another crystal's structure, and relaxing or resizing it with learned potentials", "space_group": "P4/mmm", "cell": {"a": 5.503, "c": 7.9}, "sites": [["Sr", "4i", 0, 0.5, 0.2345], ["Fe", "1a", 0, 0, 0], ["Fe", "1b", 0, 0, 0.5], ["Fe", "1c", 0.5, 0.5, 0], ["W", "1d", 0.5, 0.5, 0.5], ["O", "2g", 0, 0, 0.247], ["O", "2h", 0.5, 0.5, 0.2587], ["O", "4j", 0.2546, 0.2546, 0], ["O", "4k", 0.2544, 0.2544, 0.5]]}}, "notes_on_the_results": {"notes": ["Through its 12 O, Sr shares faces with 6 Sr, 6 Fe and 2 W, and corners with 12 Sr. Through its 6 O, Fe1 shares faces with 8 Sr, and corners with 6 Fe (Fe–O–Fe 180°). Through its 6 O, Fe2 shares faces with 8 Sr, and corners with 2 Fe (Fe–O–Fe 180°) and 4 W. Through its 6 O, Fe3 shares faces with 8 Sr, and corners with 4 Fe (Fe–O–Fe 180°) and 2 W. Through its 6 O, W shares faces with 8 Sr, and corners with 6 Fe.", "The relaxed crystal is itself among the listed phases, one built by analogy with a form of Sr₄Fe₃MoO₁₂.", "Occupations of the d shells' natural orbitals, out of 1 for each spin, with U = 2.5 eV on Fe and 3 eV on W: Fe1, majority 1.00 × 3, 0.96, 0.95 and minority 0.30, 0.22, 0.13 × 2, 0.12; Fe2, majority 1.00 × 3, 0.99 × 2 and minority 0.28, 0.21, 0.11 × 2, 0.09; Fe3, majority 1.00 × 3, 0.99, 0.80 and minority 0.32, 0.23, 0.16 × 3; W, 0.40, 0.39, 0.35 × 3 in both spins.", "The electrons with a U may settle in several states, and this is the lowest that a search found in this cell.", "Whether the band gap is direct is left open, since the calculated cell is nearly 4 copies of a smaller one, whose bands it folds together."]}, "run_times": {"relaxation_and_ground_state": ["The learned potential PET-OMat, first guess at the structure, which DFT may not use (20 atoms): 9 s on 4 vCPUs (AMD EPYC).", "r²SCAN+U single point, 11 runs (20 atoms, spin-polarised): from 9 s (36 k-points) to 22 s (108 k-points, light settings) on 4 vCPUs (AMD EPYC), summing to 2.8 min.", "r²SCAN+U single point, 11 runs (spin-polarised): from 13 s (20 atoms, 192 k-points) to 54 s (40 atoms, 96 k-points) on 16 vCPUs (AMD EPYC), summing to 5.3 min.", "r²SCAN+U search for the lowest filling of the orbitals, 2 runs (20 atoms, 18 k-points, spin-polarised, light settings): 14 to 38 s each on 4 vCPUs (AMD EPYC).", "r²SCAN+U relaxation, 4 runs (spin-polarised): from 16 s (20 atoms, 150 k-points, 5 steps) to 73 s (40 atoms, 54 k-points, 6 steps) on 16 vCPUs (AMD EPYC), summing to 2.3 min.", "r²SCAN+U single point (20 atoms, 72 k-points, light settings): 19 s on 4 vCPUs (AMD EPYC).", "r²SCAN+U single point with band energies, 3 runs (20 atoms, spin-polarised): from 11 s (64 k-points, bands at 14 k-points) to 24 s (192 k-points, bands at 79 k-points) on 16 vCPUs (AMD EPYC), summing to 52 s.", "r²SCAN+U+SOC single point with band energies (20 atoms, 64 k-points, bands at 14 k-points): 27 s on 16 vCPUs (AMD EPYC).", "Together these used 2.7 vCPU-hours."]}}